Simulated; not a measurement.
{"formula": "Pu3As2O2", "space_group": "C2/m", "property": "band gap", "method": {"name": "HSE06, without phonons or spin–orbit coupling", "program": "dft"}, "notes": ["HSE06 exaggerates a metal's splitting of the spins, and can make a half-metal of one that really has no such gap, or no moments.", "The calculation keeps the crystal's symmetry, so it could miss a gap that needs orbitals or charges to order, or atoms to pair.", "The remaining notes are on the crystal's structure and ground state.", "A partly filled 5f shell has several states in r²SCAN, and a calculation can end in one that is up to 0.1 eV per atom above the lowest, with another gap and another ranking of the magnetic orders. In our tests, r²SCAN's volumes for metals with moments on plutonium ran from 6% too small to 10% too large.", "The ground state's moments on plutonium are the spins alone, without the orbital moments that spin–orbit coupling brings. The real moments on plutonium, and their order, may be quite different, and in many such metals they vanish.", "DFT can miss strong correlation in the 5f bands of plutonium, so the real states at the Fermi level may be quite different.", "r²SCAN can give a metal moments that are too large, or that the real one lacks, and can choose the wrong order."], "caution": "Some of these results are doubtful; see the notes after them.", "structure": {"cell": {"a": 12.088, "b": 3.922, "c": 7.024, "beta": 121.87}, "sites": [["Pu", "2a", 0, 0, 0], ["Pu", "4i", 0.1875, 0, 0.73], ["As", "4i", 0.4335, 0, 0.6606], ["O", "4i", 0.2095, 0, 0.0876]], "relaxed_in": "r²SCAN", "starting_structure": "a calculated one from the Alexandria database"}, "values": {"band_gap_eV": 0.0, "gap_of_one_spin_eV": 1.61}, "ground_state": {"method": "r²SCAN", "program": "dft", "energy_above_hull_meV_per_atom": 1, "band_gap_eV": 0.0, "band_gap_with_spin_orbit_eV": 0.0, "magnetic_order": "ferromagnetic"}, "notes_on_the_results": {"notes": ["It is a half-metal in HSE06: the minority spin has a gap of 1.61 eV, with the Fermi level about 0.1 eV above the gap's lower edge.", "In r²SCAN it is a half-metal too.", "The remaining notes are on the crystal's structure and ground state.", "Spin–orbit coupling takes the ground state's density of states at the Fermi level from 0.75 to 0.93 per eV per atom. So large a change may come from a sharp peak, and is then unreliable."], "on_the_method": {"known_error": "In our tests HSE06 and r²SCAN disagreed on which magnets are half-metals, as on Co₂MnSi and Co₂FeSi, and we have no test of one spin's gap against measurement."}}, "run_times": {"this_property": ["HSE06 single point with band energies, 2 runs (7 atoms, 108 k-points, bands at 13 k-points, spin-polarised): 20 to 41 min each on 16 vCPUs (Intel Xeon).", "PBEsol+U single point, 3 runs (7 atoms, 24 k-points, spin-polarised): 19 s to 2.4 min each on 4 vCPUs (Intel Xeon), summing to 3.2 min.", "PBEsol+U search for the lowest filling of the orbitals (7 atoms, 24 k-points, spin-polarised, light settings): 3.7 min on 4 vCPUs (Intel Xeon).", "Together these used 17 vCPU-hours."]}}